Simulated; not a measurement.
{"formula": "YFeCo", "space_group": "P-6m2", "property": "magnetic moments under pressure", "method": {"name": "r²SCAN, from cells of slightly less and more volume with the shape and atoms relaxed, at 0 K", "program": "dft", "known_error": "In our tests of r²SCAN on three strongly magnetic metals, the net moment's fall with pressure was within 12% of the measured one in two of them, but three times too small in YFe₂, and in 29 crystals whose d ln m/d ln V was 1 or more, another meta-GGA found no magnetic order in half, and typically differed by a factor of two in the rest."}, "notes": ["The remaining notes are on the crystal's structure and ground state.", "r²SCAN puts the magnetic metals Cr, Fe and Co too low in energy beside many of their compounds, so one that has been made can seem unstable, most of all where that element is among its competing phases.", "r²SCAN can give a metal moments that are too large, or that the real one lacks, and can choose the wrong order."], "caution": "The crystal's structure or ground state is in some doubt; see the notes after the results.", "values": {"log_moment_slope_with_log_volume": 1.06, "hydrostatic_bulk_modulus_GPa": 103}, "structure": {"cell": {"a": 3.821, "c": 4.211}, "sites": [["Y", "1a", 0, 0, 0], ["Fe", "1d", "1/3", "2/3", 0.5], ["Co", "1f", "2/3", "1/3", 0.5]], "relaxed_in": "r²SCAN", "starting_structure": "a calculated one from the Alexandria database"}, "ground_state": {"method": "r²SCAN", "program": "dft", "energy_above_hull_meV_per_atom": 187, "magnetic_order": "antiferromagnetic"}, "notes_on_the_results": {"notes": ["With 2% less and more volume (steps of 0.02 in ln V), and the shape and atoms relaxed, in the same magnetic order, the pressure changes by +2.19 and −1.95 GPa, which is a bulk modulus of 103 GPa. Each 1% of volume changes a by 0.27% and c by 0.47%.", "The integral of the spin density's size, which is 1.36 μB per atom, changes by −1.90% when squeezed and by +2.36% when stretched, so d ln m/d ln V is 1.06.", "The remaining notes are on the crystal's structure and ground state.", "Another structure of this formula, one from the Materials Project in space group Imma, lies 115 meV per atom below the crystal."]}, "run_times": {"this_property": ["r²SCAN relaxation in a fixed cell, 7 runs (6 atoms, 1,014 k-points, spin-polarised, 1 step): 8 to 20 s each on 16 vCPUs, summing to 99 s."]}}